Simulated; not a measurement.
{"formula": "FePuF6", "space_group": "P-1", "property": "relaxed structure and formation energy", "method": {"name": "r²SCAN+U (U = 2.5 eV on Fe and 1 eV on Pu)", "program": "dft", "known_error": "On 18 oxides and halides of Np and Pu in our tests, each left out of the fit of its elements' energies, it missed measured formation enthalpies by 0.04 eV per atom on average, but, partly against estimated enthalpies, it put some halides 0.05 to 0.27 too low."}, "notes": ["A learned potential took the relaxation's first steps, and DFT finished it. No distortion of lower symmetry was looked for, except any that an order of spins or orbitals brings, so the crystal may be unstable against one.", "The values with spin–orbit coupling rest on a further run, with no atom moved and the spins started along c. All the others leave it out.", "The hull is built from a list of measured and predicted phases of these elements, in the same method. Most of those were relaxed by a learned potential and then loosely by DFT, which in a few left the potential's cell as it was.", "The energies of the metals with a U, and of O₂, F₂ and Cl₂, each have a shift that is fitted to measured formation enthalpies.", "In our tests on fluorides of Cr and Co, the method favoured the metal's higher valence by about 0.2 eV per metal atom, which bears on the energy above the hull.", "The density takes Pu's mass number as 244.", "A label such as F1 counts that element's sites, in the structure's order.", "The formation energy is relative to Fe's fitted energy, Pu's fitted energy and F₂'s fitted energy.", "Our list of phases has no other structure of this formula, so none was compared.", "The moments on plutonium are the spins alone, without the orbital moment, which opposes the spin and is usually as large or larger. The real moments on plutonium, and their order, may be quite different, or they may vanish. With five 5f electrons plutonium's real moment is about 1 μB at most, and with six it is zero, so a larger spin here doesn't mean a larger real moment.", "Plutonium has no stable isotope, so this crystal is radioactive.", "Its two gaps alone don't show whether spin–orbit coupling has inverted the bands.", "The formation energy isn't corrected for spin–orbit coupling.", "In our tests on five chlorides and bromides, the gap in r²SCAN with a U was up to 1.5 eV too narrow. We have tested no fluoride, whose gap may be several eV too narrow.", "With spin–orbit coupling a gap in r²SCAN+U is usually too narrow, unless the bands are inverted, so it needn't be nearer the real one than the gap without.", "r²SCAN+U can choose the wrong magnetic order, or give one to a crystal that really has none."], "caution": "Some of these results are doubtful; see the notes after them.", "values": {"formation_energy_eV_per_atom": -3.352, "energy_above_hull_meV_per_atom": 81, "band_gap_eV": 0.72, "gap_is_direct": true, "least_direct_gap_eV": 0.72, "density_g_per_cm3": 6.19, "volume_Å3_per_atom": 13.89, "magnetic_order": "ferrimagnetic", "kind_of_order_is_decided_in_this_method": true, "net_moment_μB_per_formula_unit": 0.0, "band_gap_with_spin_orbit_eV": 0.36, "dimensions_of_bonding": 3, "is_polar": false, "nearest_neighbours_Å": {"Fe–F": 1.92, "Pu–F": 2.27}, "neighbours": {"Fe": "6 F (2 at 1.92, 2 at 1.93 and 2 at 2.01 Å) [FeF₆ octahedron, angles 80 to 100°]", "Pu": "8 F at 2.27 to 2.58 Å", "F1": "1 Fe at 2.01 Å and 2 Pu at 2.48 and 2.58 Å", "F2": "1 Fe at 1.93 Å and 1 Pu at 2.27 Å", "F3": "1 Fe at 1.92 Å and 1 Pu at 2.34 Å"}, "shortest_distances_of_other_pairs_Å": {"Fe–Pu": 3.54}, "lowest_mixture_of_other_formulas": [{"formula": "FeF3", "space_group": "R-3c", "share_of_atoms": 0.5, "formation_energy_eV_per_atom": -2.638, "structure_is_from": "the Materials Project"}, {"formula": "PuF3", "space_group": "P6_3cm", "share_of_atoms": 0.5, "formation_energy_eV_per_atom": -4.229, "structure_is_by_analogy": true}], "energy_above_that_mixture_meV_per_atom": 81}, "structure": {"cell": {"a": 4.383, "b": 5.259, "c": 5.403, "alpha": 73.51, "beta": 68.8, "gamma": 80.78}, "sites": [["Fe", "1a", 0, 0, 0], ["Pu", "1h", 0.5, 0.5, 0.5], ["F", "2i", 0.0463, 0.7232, 0.3293], ["F", "2i", 0.3097, 0.8196, 0.7366], ["F", "2i", 0.3186, 0.2376, 0.9487]], "relaxed_in": "r²SCAN+U (U = 2.5 eV on Fe and 1 eV on Pu)", "before_relaxation": {"source": "a calculated one from the Alexandria database", "space_group": "C2/m", "cell": {"a": 10.09, "b": 6.053, "c": 5.774, "beta": 124.64}, "sites": [["Fe", "2a", 0, 0, 0], ["Pu", "2d", 0, 0.5, 0.5], ["F", "4i", 0.2467, 0, 0.3293], ["F", "8j", 0.0398, 0.2466, 0.7986]]}}, "notes_on_the_results": {"notes": ["The crystal's relaxation moved far from the starting structure.", "The crystal's relaxation began in space group C2/m with 8 atoms in the primitive cell, and didn't keep that symmetry.", "Through its 6 F, Fe shares edges with 2 Pu, and corners with 4 Pu. Through its 8 F, Pu shares edges with 2 Fe and 2 Pu, and corners with 4 Fe.", "Occupations of the d and f shells' natural orbitals, out of 1 for each spin, with U = 2.5 eV on Fe and 1 eV on Pu: Fe, majority 1.00, 0.99 × 4 and minority 0.21, 0.18, 0.09, 0.08 × 2; Pu, majority 0.99 × 3, 0.98, 0.97, 0.06, 0.04 and minority 0.05, 0.03, 0.02 × 3, 0.01 × 2. These 5f orbitals are found without spin–orbit coupling, which would mix them, so the real states are combinations of them.", "The electrons with a U may settle in several states, and this is the lowest that a search found in this cell. The orbitals with a U have less symmetry than the starting structure, and the atoms were free to follow. An order of f orbitals can distort a crystal far more here than it really does.", "The band gap is direct, at the zone-boundary point k = (0.5, 0.5, 0). Both edges of the gap belong to the spin of the negative moments. Here k is in the reciprocal axes of the conventional cell."]}, "run_times": {"relaxation_and_ground_state": ["The learned potential PET-OMat, first guess at the structure, which DFT may not use (8 atoms): 8 s on 4 vCPUs (AMD EPYC).", "r²SCAN+U single point, 31 runs (spin-polarised): from 9 s (8 atoms, 48 k-points, light settings) to 3.1 min (16 atoms, 50 k-points, light settings) on 4 vCPUs (Intel Xeon), summing to 38 min.", "r²SCAN+U single point, 43 runs (spin-polarised): from 10 s (16 atoms, 60 k-points, light settings) to 5.0 min (32 atoms, 32 k-points, light settings) on 16 vCPUs, summing to 45 min.", "r²SCAN+U search for the lowest filling of the orbitals, 3 runs (8 atoms, spin-polarised, light settings): from 9 s (24 k-points) to 3.8 min (16 k-points) on 4 vCPUs (Intel Xeon), summing to 4.5 min.", "r²SCAN+U relaxation, 17 runs (spin-polarised): from 77 s (16 atoms, 90 k-points, 2 steps) to 35 min (16 atoms, 72 k-points, 32 steps) on 16 vCPUs, summing to 2.2 h.", "r²SCAN+U single point with band energies, 3 runs (8 atoms, 384 k-points, spin-polarised): from 26 s (bands at 30 k-points) to 58 s (bands at 31 k-points) on 16 vCPUs (Intel Xeon), summing to 2.2 min.", "r²SCAN+U single point with band energies (8 atoms, 112 k-points, bands at 18 k-points, spin-polarised): 35 s on 4 vCPUs (Intel Xeon).", "r²SCAN+U+SOC single point with band energies, 2 runs (8 atoms, 112 k-points): 1.9 min (bands at 18 k-points) and 2.1 min (with a search for the band edges over many further k-points) on 16 vCPUs (Intel Xeon).", "Together these used 51 vCPU-hours."]}}